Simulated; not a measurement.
{"formula": "Li2NpGeSe4", "space_group": "P2/m", "property": "band gap", "method": {"name": "HSE06, without phonons or spin–orbit coupling", "program": "dft", "known_error": "We have no test on such magnets, and in our tests on four magnetic dioxides of actinides HSE06 missed the measured gap by 0.3 eV on average."}, "notes": ["Whether the gap is direct is judged in the zone of the magnetic cell, which is twice as large as the crystal's primitive cell and folds its bands.", "Spin–orbit coupling, which is left out, splits a partly filled f shell, and may change this gap markedly.", "The remaining notes are on the crystal's structure and ground state.", "A partly filled 5f shell has several states in r²SCAN, and a calculation can end in one that is up to 0.1 eV per atom above the lowest, with another gap and another ranking of the magnetic orders.", "The ground state's moments on neptunium are the spins alone, without the orbital moments that spin–orbit coupling brings. The real moments on neptunium, and their order, may be quite different, or they may vanish.", "r²SCAN puts the filled 5f levels of neptunium too high and the empty ones too low, so the real gap may be much wider than r²SCAN's.", "r²SCAN can choose the wrong magnetic order, or give one to a crystal that really has none."], "values": {"band_gap_eV": 0.99, "gap_type": "indirect", "least_direct_gap_eV": 1.03, "band_gap_with_spin_orbit_eV": null}, "structure": {"cell": {"a": 6.762, "b": 4.062, "c": 7.056, "beta": 109.64}, "sites": [["Li", "1a", 0, 0, 0], ["Li", "1f", 0, 0.5, 0.5], ["Np", "1e", 0.5, 0.5, 0], ["Ge", "1g", 0.5, 0, 0.5], ["Se", "2m", 0.2496, 0, 0.748], ["Se", "2n", 0.2562, 0.5, 0.2481]], "relaxed_in": "r²SCAN", "starting_structure": "a calculated one from the Alexandria database"}, "ground_state": {"method": "r²SCAN", "program": "dft", "energy_above_hull_meV_per_atom": 69, "band_gap_eV": 0.47, "band_gap_with_spin_orbit_eV": 0.43, "magnetic_order": "antiferromagnetic"}, "notes_on_the_results": {"notes": ["HSE06 with spin–orbit coupling isn't set up here for magnets. The change that the coupling makes in r²SCAN would leave a gap of 0.95 eV, but what it does to this partly filled shell there needn't hold in HSE06."]}, "run_times": {"this_property": ["HSE06 single point with band energies, 2 runs (16 atoms, 30 k-points, bands at 10 k-points, spin-polarised): 27 to 53 min each on 16 vCPUs (Intel Xeon).", "PBEsol+U single point, 3 runs (16 atoms, 8 k-points, spin-polarised): 13 s to 2.2 min each on 4 vCPUs (Intel Xeon), summing to 3.1 min.", "PBEsol+U search for the lowest filling of the orbitals (16 atoms, 8 k-points, spin-polarised, light settings): 3.4 min on 4 vCPUs (Intel Xeon).", "Together these used 22 vCPU-hours."]}}